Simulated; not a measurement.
{"formula": "La2Mn2C2N", "space_group": "C2/m", "property": "plasma frequency and Fermi velocity", "method": {"name": "r²SCAN", "program": "The DFT code and BoltzTraP2 26.3.1", "known_error": "In our tests on 28 metals, its plasma frequencies missed the measured ones by 13% in the median and were mostly too high, most of all in the magnets Fe and FeSn, at 1.7 and 2.6 times the measured."}, "notes": ["BoltzTraP2 interpolated the bands from 614 irreducible k-points. The sums over the Fermi surface are at 300 K, without spin–orbit coupling. The plasma frequency is Drude's, unscreened. All electrons are taken to have one mean free path λ, which isn't calculated. Correlations that make electrons heavier are left out.", "These are the figures of the magnetic order that is given, and can change much with that order.", "The remaining notes are on the crystal's structure and ground state.", "r²SCAN can give a metal moments that are too large, or that the real one lacks, and can choose the wrong order."], "structure": {"cell": {"a": 10.56, "b": 3.47, "c": 6.523, "beta": 121.95}, "sites": [["La", "4i", 0.4339, 0, 0.6707], ["Mn", "4i", 0.2002, 0, 0.081], ["C", "4i", 0.1958, 0, 0.7577], ["N", "2a", 0, 0, 0]], "relaxed_in": "r²SCAN", "starting_structure": "a calculated one from the Alexandria database"}, "values": {"plasma_frequency_eV": 2.34, "rms_fermi_velocity_1e5_m_per_s": 2.8, "resistivity_times_mean_free_path_1e-16_ohm_m2": 26.1, "lowest_plasma_frequency_eV": 1.53, "highest_plasma_frequency_eV": 3.25, "resistivity_times_mean_free_path_along_best_axis_1e-16_ohm_m2": 14.4, "resistivity_times_mean_free_path_along_worst_axis_1e-16_ohm_m2": 55.5}, "ground_state": {"method": "r²SCAN", "program": "dft", "energy_above_hull_meV_per_atom": 117, "magnetic_order": "antiferromagnetic"}, "notes_on_the_results": {"notes": ["The plasma frequency is 3.25 eV along b, 1.87 at 24° from the normal to the ab plane and 1.53 at 2° from [10−1], with a root mean square of 2.34. On their own k-mesh, these sums have 0.39 states per eV and atom at the Fermi level.", "The resistivity times λ is 14.4 × 10⁻¹⁶ Ω m² along b, 36.0 at 25° from [101] and 55.5 at 6° from [10−1], with a harmonic mean of 26.1."]}, "run_times": {"this_property": ["r²SCAN single point with band energies, 3 runs (7 atoms, 980 k-points, spin-polarised): from 27 s (bands at 198 k-points) to 32 s (bands at 614 k-points) on 16 vCPUs (AMD EPYC), summing to 89 s.", "BoltzTraP2, band interpolation and Boltzmann transport, 2 runs (7 atoms, 8 bands): 7 s (198 irreducible k-points) and 8 s (614 irreducible k-points) on 4 vCPUs (AMD EPYC).", "Together these used 25 vCPU-minutes."]}}